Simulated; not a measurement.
{"formula": "Cu2HgSiSe4", "space_group": "Pmn2_1", "property": "surface energy and band edges", "of": {"face": "(0 1 0)", "termination": "2 Se, with 2 Cu at 0.11 Å beneath it as cut"}, "method": {"name": "r²SCAN on a slab, with HSE06 for the band edges that are marked so", "program": "dft", "known_error": "In our tests on ten faces, ionisation energies were on average 0.4 eV off in HSE06 and 0.8 in r²SCAN, and up to 1.1 and 1.7 too low (MgO), and seven faces' affinities 0.3 and 0.4 eV off on average, and up to 0.9 and 1.2; the surface energy is untested."}, "notes": ["The cut breaks 7.6 Cu–Se (2.43 Å) bonds per nm², for the two new faces together.", "The slab is bare and stoichiometric. A learned potential (PET-OMat) chose its cut and starting positions, from which r²SCAN relaxed it, with its middle held. A reconstruction may have been missed.", "The remaining notes are on the crystal's structure and ground state.", "The ground state's two gaps alone don't show whether spin–orbit coupling has inverted the bands.", "r²SCAN puts Cu's and Ag's filled d levels too high, so such a compound's gap is typically 0.6 to 1.1 eV too narrow, and can close."], "caution": "Some of these results are doubtful; see the notes after them.", "values": {"surface_energy_J_per_m2": 0.18, "ionisation_energy_eV": 4.96, "electron_affinity_eV": 4.66, "ionisation_energy_hse06_eV": 5.52, "electron_affinity_hse06_eV": 4.47, "gap_at_face_eV": 0.3, "tensile_surface_stress_averaged_over_directions_N_per_m": 0.2, "outer_atoms_move_out_from_slab_middle_A": {"Se": 0.04}}, "structure": {"cell": {"a": 8.035, "b": 6.81, "c": 6.589}, "sites": [["Cu", "4b", 0.2517, 0.1738, 0], ["Hg", "2a", 0, 0.6493, 0.002], ["Si", "2a", 0, 0.3214, 0.4939], ["Se", "2a", 0, 0.2886, 0.8426], ["Se", "2a", 0, 0.6492, 0.4066], ["Se", "4b", 0.2268, 0.1574, 0.3642]], "relaxed_in": "r²SCAN", "starting_structure": "a calculated one from the Materials Project", "slab": {"atoms": 48, "thickness_A": 20.4, "surface_cell": {"a": 6.59, "b": 8.04, "gamma": 90.0}}}, "ground_state": {"method": "r²SCAN", "program": "dft", "energy_above_hull_meV_per_atom": 0, "magnetic_order": "none"}, "notes_on_the_results": {"notes": ["The values leave out spin–orbit coupling, which takes the crystal's gap from 0.30 to 0.28 eV, and can move both band edges. If it inverts the bands, the real face may have states that cross the gap."]}, "run_times": {"this_property": ["The learned potential PET-OMat, first guess at the structure, which DFT may not use (16 atoms): 12 s on 4 vCPUs (AMD EPYC).", "The learned potential PET-OMat, screening and relaxations of candidate slabs, 3 runs (at most 128 atoms): from 57 s (1 face) to 6.8 min (14 faces) on 16 vCPUs (AMD EPYC), summing to 9.7 min.", "r²SCAN relaxation in a fixed cell, 6 runs (cell with vacuum): from 40 s (32 atoms, 12 k-points, 5 steps) to 8.4 min (144 atoms, 4 k-points, 8 steps) on 16 vCPUs (AMD EPYC), summing to 16 min.", "r²SCAN single point, 7 runs: from 25 s (32 atoms, 20 k-points, cell with vacuum) to 6.7 min (144 atoms, 10 k-points, cell with vacuum) on 16 vCPUs (AMD EPYC), summing to 13 min.", "r²SCAN single point, 4 runs: from 34 s (32 atoms, 6 k-points, cell with vacuum) to 57 s (16 atoms, 105 k-points) on 4 vCPUs (AMD EPYC), summing to 3.1 min.", "r²SCAN single point with band energies, 3 runs (cell with vacuum): from 1.7 min (48 atoms, 20 k-points, bands at 16 k-points) to 12 min (144 atoms, 10 k-points, bands at 10 k-points) on 16 vCPUs (AMD EPYC), summing to 16 min.", "r²SCAN single point with band energies (16 atoms, 54 k-points, bands at 1 k-point): 30 s on 4 vCPUs (AMD EPYC).", "HSE06 single point with band energies (16 atoms, 54 k-points, bands at 1 k-point): 61 s on 16 vCPUs (AMD EPYC).", "HSE06 single point, 2 runs (32 atoms, 6 k-points, cell with vacuum): 14 to 54 min each on 16 vCPUs.", "Together these used 33 vCPU-hours.", "These runs were for 3 cuts of its faces together."]}}